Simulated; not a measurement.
{"formula": "NiRhPd6", "space_group": "P4/mmm", "property": "Bader charges", "method": {"name": "r²SCAN, with Bader's analysis of the density", "program": "our DFT code", "known_error": "In our tests on over 100 crystals, our DFT code's and VASP's mean charges of an element differed by 0.01 e in the median, and by about 0.3 e at most, in perchlorates, where our DFT code's match a calculation with all the electrons."}, "notes": ["Sites are numbered by element in the order of the structure's list, and are given only where an element's atoms differ by 0.05 e or more.", "A Bader charge is not an oxidation state: in a salt it's usually smaller, and in an alloy it also counts how the atoms share the space.", "Our own script averages the atoms' charges, and gives any maximum of the density on a bond between two like atoms of a non-metal or metalloid to those atoms.", "Electrons between the atoms, as in an electride, count as an atom's unless the density has a maximum there.", "The remaining notes are on the crystal's structure and ground state.", "r²SCAN can give a metal moments that are too large, or that the real one lacks, and can choose the wrong order."], "caution": "The crystal's structure or ground state is in some doubt; see the notes after the results.", "structure": {"cell": {"a": 3.858, "c": 7.738}, "sites": [["Ni", "1a", 0, 0, 0], ["Rh", "1b", 0, 0, 0.5], ["Pd", "1c", 0.5, 0.5, 0], ["Pd", "1d", 0.5, 0.5, 0.5], ["Pd", "4i", 0, 0.5, 0.2458]], "relaxed_in": "r²SCAN", "starting_structure": "a calculated one from the Alexandria database"}, "values": {"mean_charges_e": {"Ni": 0.36, "Rh": 0.13, "Pd": -0.08}, "charges_of_unlike_sites_e": {"Pd1": -0.13, "Pd2": -0.05, "Pd3": -0.08}, "mean_basin_volumes_Å3": {"Ni": 11.3, "Rh": 14.7, "Pd": 14.9}}, "ground_state": {"method": "r²SCAN", "program": "our DFT code", "energy_above_hull_meV_per_atom": 56, "magnetic_order": "ferromagnetic"}, "notes_on_the_results": {"notes": ["The remaining notes are on the crystal's structure and ground state.", "The ground state leaves out spin–orbit coupling, which is strong on Rh, and can change or remove the moments, and with them the order and any gap."]}, "run_times": {"this_property": ["Our DFT code, r²SCAN single point with Bader charges (8 atoms, 810 k-points, spin-polarised): 99 s on 4 vCPUs (AMD EPYC)."]}}